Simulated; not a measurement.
{"formula": "CuZn2InSe4", "space_group": "I-42m", "property": "self-trapping of a carrier as a small polaron", "of": {"carrier": "hole"}, "method": {"name": "r²SCAN supercell at one k-point, searched from several distortions in PBEsol, with the carrier's self-interaction avoided by taking its energy from an orbital of the distorted, neutral cell and its forces from a run with a twentieth of it", "program": "VASP 6.6.1, with our DFT code for the permittivities", "known_error": "In 34 cases in oxides and halides, of which only three were free holes, it agreed with measurement on whether a carrier traps itself."}, "notes": ["A starting distortion around a single atom was calculated for Cu and Se, and for no other element.", "The remaining notes are on the crystal's structure and ground state.", "r²SCAN puts Cu's and Ag's filled d levels too high, so such a compound's gap is typically 0.6 to 1.1 eV too narrow, and can close."], "values": {"trapping_energy_eV": 0.0}, "structure": {"cell": {"a": 5.735, "c": 11.497}, "sites": [["Cu", "2a", 0, 0, 0], ["Zn", "4d", 0, 0.5, 0.25], ["In", "2b", 0, 0, 0.5], ["Se", "8i", 0.2356, 0.2356, 0.1284]], "relaxed_in": "r²SCAN", "starting_structure": "a calculated one from the Materials Project"}, "ground_state": {"method": "r²SCAN", "program": "our DFT code", "energy_above_hull_meV_per_atom": 5, "magnetic_order": "none"}, "notes_on_the_results": {"notes": ["The supercell has 48 atoms, and its images lie 10.7 Å apart. In that cell, at one mean-value k-point, away from Γ, VASP relaxed four starting distortions with PBEsol, in which none bound the hole, and then the likeliest of them with r²SCAN. In r²SCAN, at that k-point, the undistorted cell's highest filled orbital is 62% on Cu and 33% on Se, counting only what lies within spheres about the atoms.", "No self-trapped hole was found. From the likeliest starting structure it spread too far to count as localised in both functionals, even when the forces that it exerts on the atoms were artificially increased. So the trapping energy is given as 0. A large polaron, wider than the cell, isn't ruled out."]}, "run_times": {"this_property": ["Our DFT code, r²SCAN single point (8 atoms, 75 k-points): 10 s on 4 vCPUs (AMD EPYC).", "Our DFT code, r²SCAN DFPT Γ-point phonons, permittivity and Born charges with their ground state (8 atoms, 200 k-points, further k-points of its own for the field's response): 70 s on 16 vCPUs (AMD EPYC)."]}}